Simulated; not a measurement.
{"material": "amorphous Zn₇₉Al₂₁ oxide", "family": "amorphous oxide semiconductors", "design": {"base": "Zn", "second": "Al", "second_percent": 21, "third": null, "third_percent": 0, "fourth": null, "fourth_percent": 0}, "nominal_atomic_percent": {"Al": 9.98, "O": 52.49, "Zn": 37.53}, "method": "One cell of this glass, which learned potentials quenched from the melt and DFT then relaxed. One cell's values scatter about the glass's. Springs kept the hot anions from pairing. So fast a quench leaves more disorder than a real glass has, and the composition may really crystallise or unmix. VASP then calculated the cells in r²SCAN+rVV10 at one k-point, without spin. A cell counts as relaxed if no force is over 0.15 eV/Å. A learned potential proposes how the ions follow a strain or a field, and directions in which it slides are pinned. That can leave one cell's modulus a fifth too high. The moduli are Voigt's averages, an upper bound. Neighbours are counted within 1.32 times the cation's usual distance to its three nearest anions, and their means are over the cations. The mean bond length averages each kind of bond's median. The formation energy is from the elements' crystals and molecules, whose runs had their own cutoff and k-meshes, with no correction. The electrons' responses are plain r²SCAN's. ε∞ is from our DFT code, by perturbation theory on a 3×3×3 mesh, with the cells as VASP had relaxed them. The ions' part of κ is VASP's, with Born charges from a finite field at one k-point. The spectrum is VASP's, of independent electrons on a 3×3×3 mesh, with the empty bands raised by HSE06's shift. Tauc's line is fitted where α is 30,000 to 200,000 per cm, and no gap is given where it ends well below the cells' lowest transitions. The index is at 633 nm, from our DFT code's ε∞, with that spectrum's dispersion.", "check_against_measurements": {"summary": "Against measurements on dense films and bulk glasses of oxides and oxynitrides, this method's mean error, and its root-mean-square error in a change, were: density 1% low and 5% (45 cases); Young's modulus 18% low and 21% (29 cases); index 1% high and 3% (34 cases); dielectric constant κ 3% low and 37% (76 cases); Tauc gap 13% low and 23% (31 cases, and 1 with no value). Over amorphous materials of all sorts, they were 1% high and 2% for 50 bond lengths, and 1% high and 13% for 53 coordination numbers. No formation energy or thermal conductivity was compared. Those cases had ε∞ from VASP's finite field at one k-point, so the index and κ with our DFT code's ε∞ haven't been compared with measurements.", "properties": {"density": {"bar": "met", "least_change_taken_as_resolved": "12%"}, "Young's modulus": {"bar": "missed, with an error in a change of 21% (23% among films), against a bar of 11% and 64% for predicting no change", "least_change_taken_as_resolved": "26%"}, "refractive index": {"bar": "missed, with an error in a change of 4.1% among films, against a bar of 3.5% and 19% for predicting no change", "least_change_taken_as_resolved": "7%"}, "dielectric constant κ": {"bar": "missed, with an error in a change of 37% (45% among films), against a bar of 15% and 90% for predicting no change", "least_change_taken_as_resolved": "57%"}, "mean bond length": {"bar": "missed, with an error in a change of 2.7% among films, against a bar of 2% and 22% for predicting no change", "least_change_taken_as_resolved": "4%"}, "mean coordination number": {"bar": "missed, with an error in a change of 13% (15% among films), against a bar of 10% and 69% for predicting no change", "least_change_taken_as_resolved": "17%"}}}, "atoms_in_the_cell": {"Al": 10, "O": 53, "Zn": 38}, "density_g_per_cm3": 5.132, "youngs_modulus_gpa": 102.697, "mean_coordination": 4.25, "mean_bond_length_angstrom": 1.949, "formation_energy_ev_per_atom": -1.945, "static_dielectric_constant": 11.959, "refractive_index": 2.0, "bulk_modulus_gpa": 113.212, "shear_modulus_gpa": 38.069, "electronic_dielectric_constant": 3.844, "hse06_gap_between_levels_at_gamma_ev": 2.687, "failures": [], "structure_from_the_learned_potential": {"cubic_cell_side_angstrom": 10.55, "positions_angstrom": {"Al": [[2.977, 3.505, 9.598], [10.065, 6.595, 7.039], [0.267, 7.318, 10.055], [5.938, 9.396, 9.291], [4.174, 2.762, 4.882], [5.737, 0.112, 6.509], [3.837, 6.505, 2.735], [1.745, 0.967, 4.34], [6.454, 5.207, 3.723], [8.113, 4.423, 7.746]], "O": [[2.129, 0.479, 8.379], [5.57, 4.137, 4.895], [4.331, 3.105, 8.317], [0.348, 0.258, 5.135], [1.565, 3.303, 0.26], [6.888, 5.646, 8.174], [9.95, 1.453, 10.12], [8.355, 1.816, 4.278], [2.979, 4.136, 5.181], [3.313, 6.993, 4.365], [1.797, 7.812, 9.301], [0.42, 5.186, 3.498], [1.783, 3.237, 8.199], [9.741, 6.987, 8.703], [6.429, 4.04, 2.351], [1.697, 8.703, 6.388], [7.054, 8.39, 8.288], [5.723, 0.307, 8.278], [8.181, 8.469, 3.398], [8.89, 3.905, 9.222], [6.735, 9.451, 0.301], [9.025, 5.303, 6.518], [0.248, 5.891, 0.568], [9.211, 3.579, 1.607], [0.698, 8.133, 3.327], [4.203, 6.335, 7.38], [1.974, 10.419, 0.823], [7.247, 10.057, 5.757], [5.612, 6.551, 2.662], [8.242, 5.451, 3.76], [6.31, 6.764, 5.198], [3.106, 7.5, 1.515], [2.786, 10.166, 3.684], [9.544, 0.387, 7.534], [9.423, 7.983, 6.103], [10.223, 8.652, 0.452], [5.973, 9.788, 3.117], [4.783, 9.224, 6.11], [1.12, 6.072, 6.483], [7.895, 6.769, 0.85], [4.053, 2.226, 3.159], [1.199, 2.026, 2.993], [0.136, 3.08, 5.511], [3.887, 2.33, 0.223], [5.863, 4.286, 10.384], [3.273, 5.241, 9.912], [7.163, 1.752, 10.245], [4.358, 8.705, 9.521], [9.172, 0.243, 2.109], [7.801, 2.808, 7.081], [2.825, 1.629, 5.538], [5.36, 1.577, 5.609], [3.27, 4.849, 2.37]], "Zn": [[4.227, 5.598, 5.596], [3.167, 1.844, 7.385], [0.016, 10.527, 0.565], [6.816, 8.287, 1.865], [3.515, 7.125, 10.169], [7.846, 10.49, 3.826], [5.997, 8.613, 4.667], [5.423, 1.972, 9.475], [7.518, 3.41, 0.651], [2.696, 9.692, 9.664], [0.852, 10.292, 7.122], [2.106, 9.006, 2.196], [3.178, 8.909, 5.17], [5.083, 4.949, 8.699], [0.174, 8.917, 4.981], [9.644, 8.475, 2.219], [1.447, 4.079, 6.498], [4.694, 3.456, 1.677], [9.578, 4.413, 4.776], [0.8, 1.815, 8.987], [1.981, 5.206, 0.968], [8.399, 9.39, 7.18], [7.831, 0.361, 0.775], [1.843, 3.847, 3.537], [9.671, 2.091, 2.773], [2.331, 1.751, 1.33], [9.459, 5.498, 2.074], [4.58, 0.434, 3.226], [9.514, 1.599, 5.921], [8.248, 7.093, 4.82], [2.457, 7.237, 7.508], [8.517, 1.848, 8.75], [7.897, 6.917, 9.451], [6.953, 2.675, 5.342], [1.369, 6.554, 4.438], [5.996, 7.163, 7.13], [6.362, 5.642, 1.012], [10.266, 3.784, 10.505]]}}, "structure_relaxed_by_dft": {"cubic_cell_side_angstrom": 10.524, "positions_angstrom": {"Al": [[2.85, 3.447, 9.563], [10.084, 6.545, 7.121], [0.211, 7.377, 10.07], [5.814, 9.45, 9.19], [4.24, 2.725, 4.844], [5.805, 0.125, 6.44], [3.857, 6.505, 2.705], [1.826, 0.893, 4.278], [6.517, 5.238, 3.739], [8.024, 4.524, 7.867]], "O": [[2.122, 0.25, 8.148], [5.618, 4.135, 4.872], [4.227, 3.125, 8.259], [0.412, 0.127, 4.992], [1.543, 3.354, 0.363], [6.813, 5.758, 8.236], [9.871, 1.484, 10.0], [8.411, 1.89, 4.358], [3.039, 4.044, 5.238], [3.376, 6.924, 4.339], [1.728, 7.815, 9.282], [0.546, 5.199, 3.771], [1.66, 3.001, 8.248], [9.666, 6.925, 8.76], [6.477, 4.105, 2.333], [1.816, 8.355, 6.115], [7.029, 8.494, 8.271], [5.645, 0.385, 8.19], [8.394, 8.513, 3.633], [8.746, 4.045, 9.396], [6.423, 9.636, 0.285], [8.955, 5.315, 6.579], [0.255, 6.107, 0.779], [9.281, 3.572, 1.636], [0.612, 8.015, 3.14], [4.216, 6.304, 7.341], [1.868, 10.4, 0.787], [7.373, 10.111, 5.773], [5.635, 6.588, 2.683], [8.325, 5.406, 3.79], [6.387, 6.723, 5.196], [3.268, 7.59, 1.485], [2.868, 10.098, 3.582], [9.749, 0.295, 7.472], [9.537, 7.963, 6.173], [9.982, 8.737, 0.335], [6.07, 9.797, 3.101], [4.94, 9.152, 6.037], [1.127, 5.906, 6.677], [7.722, 7.086, 0.877], [4.118, 2.254, 3.098], [1.251, 2.038, 3.026], [0.159, 2.991, 5.638], [3.822, 2.302, 0.177], [5.711, 4.392, 10.421], [3.102, 5.23, 9.781], [7.052, 1.858, 10.292], [4.289, 8.638, 9.339], [9.049, 0.392, 2.104], [7.657, 2.901, 7.245], [2.912, 1.526, 5.483], [5.45, 1.552, 5.494], [3.278, 4.87, 2.325]], "Zn": [[4.244, 5.55, 5.571], [3.147, 1.743, 7.363], [10.422, 0.04, 0.634], [6.404, 8.372, 1.743], [3.479, 7.09, 10.123], [7.885, 0.041, 3.796], [6.253, 8.58, 4.628], [5.349, 2.012, 9.422], [7.54, 3.514, 0.679], [2.622, 9.647, 9.633], [0.974, 9.89, 6.829], [2.018, 8.948, 2.147], [3.34, 8.843, 5.065], [4.989, 4.97, 8.681], [10.185, 8.978, 4.498], [9.345, 8.056, 1.991], [1.514, 3.978, 6.569], [4.709, 3.499, 1.596], [9.617, 4.357, 4.921], [0.589, 1.412, 8.575], [1.937, 5.219, 0.943], [8.472, 9.353, 7.209], [7.662, 0.414, 0.827], [1.947, 3.874, 3.572], [9.712, 2.145, 2.848], [2.307, 1.741, 1.321], [9.749, 5.337, 2.29], [4.625, 0.447, 3.17], [9.605, 1.449, 5.88], [8.335, 6.947, 4.986], [2.472, 7.132, 7.542], [8.359, 1.962, 8.805], [7.826, 7.055, 9.448], [7.011, 2.74, 5.426], [1.381, 6.762, 4.638], [5.926, 7.247, 7.107], [6.411, 5.706, 1.016], [10.248, 3.498, 10.428]]}}, "run_times": ["r²SCAN response to a field in our DFT code, 4 runs (99 to 101 atoms): 24 to 29 s each on one H100."]}